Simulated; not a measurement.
{"formula": "TlCdO(AsO4)", "space_group": "C2/c", "property": "spin–orbit splittings at the band edges", "method": {"name": "r²SCAN with spin–orbit coupling", "program": "dft", "known_error": "In our tests on 11 semiconductors with no atom heavier than tellurium, r²SCAN's split-off energies were typically 5% under the measured ones (in Carrier and Wei, arXiv:cond-mat/0403409), while its gaps are usually too narrow, and its spin splittings have had only one test against measurement (Sakano et al., arXiv:1205.3005)."}, "notes": ["The bands, and so the gap, were made self-consistent with spin–orbit coupling, with no atom moved.", "The crystal has an inversion, which with time reversal keeps every level twofold, so no band's spins are split.", "Coordinates of k are in the reciprocal axes of the conventional cell.", "The remaining notes are on the crystal's structure and ground state.", "The gap of an oxide of Zn, Cd, In or tetravalent Sn in r²SCAN is often half the real one."], "values": {"r²SCAN_gap_without_the_coupling_eV": 1.27, "r²SCAN_gap_with_the_coupling_eV": 1.25, "valence_top_at": "zone-boundary point k = (0, 1, 0)", "conduction_bottom_at": "Γ", "valence_spin_splitting_meV": 0, "valence_spin_splitting_coefficient_α_eV_Å": 0, "conduction_spin_splitting_meV": 0, "conduction_spin_splitting_coefficient_α_eV_Å": 0}, "structure": {"cell": {"a": 7.224, "b": 9.203, "c": 7.273, "beta": 112.38}, "sites": [["Tl", "4a", 0, 0, 0], ["Cd", "4e", 0, 0.3343, 0.25], ["As", "4e", 0, 0.6632, 0.25], ["O", "4e", 0, 0.1041, 0.25], ["O", "8f", 0.1175, 0.2324, 0.636], ["O", "8f", 0.156, 0.4551, 0.9185]], "relaxed_in": "r²SCAN", "starting_structure": "a calculated one from the Alexandria database"}, "ground_state": {"method": "r²SCAN", "program": "dft", "energy_above_hull_meV_per_atom": 32, "magnetic_order": "none"}, "notes_on_the_results": {"notes": ["Without the coupling, neither edge is a threefold level that lies clear of the other bands, so no split-off energy is given."]}, "run_times": {"this_property": ["r²SCAN+SOC single point with band energies (16 atoms, 45 k-points, with a search for the band edges over many further k-points): 21 s on 16 vCPUs (Intel Xeon)."]}}